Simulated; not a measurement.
{"formula": "W3TeO12", "space_group": "P1", "property": "orbital make-up of the electronic states", "method": {"name": "r²SCAN, with Löwdin's projections of the states", "program": "our DFT code", "known_error": "In our tests on 61 crystals, our DFT code and VASP agreed within 0.05 eV on a centre and 1 point on a share nine times in ten, but another choice of orbitals often changes a share by 10 to 60% of itself, and typically moves a centre by 0.1 eV, or by 0.3 for an early metal's d and 0.7 for a metal's p."}, "notes": ["Our DFT code projects the states on free atoms' orbitals, made orthogonal by Löwdin's method, and our own script averages over energy, so counts and shares are approximate.", "A shell's centre is the mean energy of the middle 80% of its filled states, over all its element's atoms, and its marks are the means around their 10% and 90% points. Its count includes its share of the bonds, so a formally empty shell has one too.", "What a shell has below the lowest energy that is counted, as in the 2s bands of N, O and F, is left out, so its count can be short.", "Energies are from the valence-band top, and states are counted down to −12 eV, or −17 for Te 5s. A shell may have gaps between its marks, so its centre is a mean and needn't be a level. Weight in a distant band can pull a mark far out, and the centre too.", "The shares of the highest filled and the lowest empty state are means over any states that are degenerate with them. Those within 0.3 eV can differ, since a flatter band nearby can outweigh that state.", "The rest of the states lies in shells that aren't named, such as most elements' outer s, or in no orbital, as between the atoms. Most metals' empty p shells aren't projected on, so their neighbours' counts and shares take in part of that weight.", "These states are calculated without spin–orbit coupling, which would split Te 5p and W 5d.", "The remaining notes are on the crystal's structure and ground state.", "The gap in r²SCAN is typically 20 to 30% too narrow, by our tests."], "structure": {"cell": {"a": 5.147, "b": 5.312, "c": 7.391, "alpha": 87.63, "beta": 89.99, "gamma": 89.99}, "sites": [["W", "1a", 0, 0, 0], ["W", "1a", 0.0048, 0.0465, 0.4999], ["W", "1a", 0.4928, 0.5005, 0.0239], ["Te", "1a", 0.4984, 0.5456, 0.5237], ["O", "1a", 0.0888, 0.0458, 0.2665], ["O", "1a", 0.2, 0.3328, 0.9785], ["O", "1a", 0.207, 0.7552, 0.5687], ["O", "1a", 0.2891, 0.2526, 0.5677], ["O", "1a", 0.2993, 0.8332, 0.9754], ["O", "1a", 0.4083, 0.5448, 0.2713], ["O", "1a", 0.5927, 0.5396, 0.7735], ["O", "1a", 0.7047, 0.2388, 0.066], ["O", "1a", 0.7095, 0.8349, 0.4736], ["O", "1a", 0.7893, 0.3345, 0.4745], ["O", "1a", 0.7969, 0.7386, 0.0647], ["O", "1a", 0.9082, 0.0383, 0.768]], "relaxed_in": "r²SCAN", "starting_structure": "a calculated one from the Materials Project"}, "values": {"filled_shells": {"W 5d": {"electrons_per_atom": 3.0, "centre_eV": -4.34, "lower_mark_eV": -6.6, "upper_mark_eV": -2.3}, "Te 5s": {"electrons_per_atom": 0.6, "centre_eV": -10.07, "lower_mark_eV": -10.4, "upper_mark_eV": -7.8}, "Te 5p": {"electrons_per_atom": 1.2, "centre_eV": -6.05, "lower_mark_eV": -7.1, "upper_mark_eV": -2.8}, "O 2p": {"electrons_per_atom": 4.9, "centre_eV": -2.55, "lower_mark_eV": -5.9, "upper_mark_eV": -0.6}}, "shares_within_0.3_eV_of_the_valence_band_top_percent": {"O 2p": 98, "W 5d": 1, "the rest": 1}, "shares_within_0.3_eV_of_the_conduction_band_bottom_percent": {"W 5d": 37, "O 2p": 28, "Te 5s": 21, "the rest": 13}, "shares_of_the_highest_filled_state_percent": {"O 2p": 98, "W 5d": 1, "the rest": 1}, "shares_of_the_lowest_empty_state_percent": {"W 5d": 35, "O 2p": 28, "Te 5s": 23, "the rest": 15}}, "ground_state": {"method": "r²SCAN", "program": "our DFT code", "energy_above_hull_meV_per_atom": 15, "magnetic_order": "none"}, "run_times": {"this_property": ["Our DFT code, r²SCAN single point with density of states (16 atoms, 100 k-points, 968-point k-mesh for the density of states): 90 s on 16 vCPUs (AMD EPYC)."]}}